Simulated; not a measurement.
{"formula": "Ag2CuSbSe4", "space_group": "I-42m", "property": "Seebeck coefficient against doping and temperature", "of": {"carriers": "holes"}, "method": {"name": "Boltzmann equation at a constant relaxation time, on r²SCAN's bands with spin–orbit coupling and without rVV10", "program": "The DFT code and BoltzTraP2 26.3.1", "known_error": "In our tests on six undoped semimetals at 300 K, it had the wrong sign in four, and missed the measured coefficients by 9 to 177 μV/K. In later tests with the DFT code on ScAs and WSi₂, whose bands overlap by over 1 eV, it had the right signs, and missed their small coefficients by up to 7 μV/K. Our only test on a doped crystal whose bands overlap by over 0.1 eV in r²SCAN was Cu₃SbSe₄, which is really a semiconductor, and there it missed measured coefficients by up to 340 μV/K."}, "notes": ["BoltzTraP2 interpolated the bands from 480 k-points that symmetry leaves distinct, and misses further points near the edges by about 1 meV.", "Each mass is that of one parabolic band with as many holes and the same conductivity or Seebeck coefficient. Those are of the holes alone, and count the undoped crystal's own among them.", "The values without an axis are for grains of all orientations side by side.", "While one sign of carrier conducts, the coefficient depends on how the relaxation time changes with energy, and not on its length. The second set of values has scattering in proportion to the density of states, which in doped crystals missed measurements by more, nearly always falling short, and sometimes had the wrong sign. Among undoped semimetals it had the measured sign in CoSi, NbP, NbAs, TaAs and ScAs, but on r²SCAN's bands not in Fe₂VAl.", "Doping only moves the Fermi level in the static crystal's bands, which is crude at 10²¹ per cm³. Phonon drag and polarons are left out, and whether the crystal can be so doped or so heated isn't calculated.", "The remaining notes are on the crystal's structure and ground state.", "r²SCAN+rVV10 puts Cu's and Ag's filled d levels too high, so such a compound's gap is typically 0.6 to 1.1 eV too narrow, and can close."], "caution": "Some of these results are doubtful; see the notes after them.", "values": {"net_doping_per_cm3": [1e+18, 1e+19, 1e+20, 1e+21], "seebeck_coefficient_microvolt_per_K": {"300 K": [13, 14, 19, 46], "600 K": [16, 17, 29, 74], "900 K": [12, 13, 24, 80]}, "seebeck_coefficient_with_scattering_by_density_of_states_microvolt_per_K": {"300 K": [-12, -12, -9, 0], "600 K": [-24, -23, -22, -8], "900 K": [-26, -26, -25, -16]}, "seebeck_coefficient_by_axis_microvolt_per_K": {"a": {"300 K": [8, 9, 15, 42], "600 K": [1, 3, 15, 68], "900 K": [-10, -9, 2, 68]}, "c": {"300 K": [27, 28, 31, 54], "600 K": [62, 63, 69, 87], "900 K": [89, 89, 94, 107]}}, "conductivity_over_relaxation_time_1e18_per_ohm_m_s": {"300 K": [18, 19, 19, 36], "600 K": [22, 22, 22, 36], "900 K": [27, 27, 27, 37]}, "conductivity_over_relaxation_time_by_axis_1e18_per_ohm_m_s": {"a": {"300 K": [21, 21, 22, 37], "600 K": [25, 25, 25, 38], "900 K": [31, 31, 31, 39]}, "c": {"300 K": [14, 14, 15, 34], "600 K": [15, 15, 17, 33], "900 K": [18, 18, 19, 33]}}, "undoped_seebeck_coefficient_microvolt_per_K": {"300 K": 13, "600 K": 16, "900 K": 12}, "undoped_seebeck_coefficient_with_scattering_by_density_of_states_microvolt_per_K": {"300 K": -12, "600 K": -24, "900 K": -26}, "undoped_seebeck_coefficient_by_axis_microvolt_per_K": {"a": {"300 K": 8, "600 K": 1, "900 K": -10}, "c": {"300 K": 27, "600 K": 62, "900 K": 89}}, "undoped_conductivity_over_relaxation_time_1e18_per_ohm_m_s": {"300 K": 18, "600 K": 22, "900 K": 27}, "undoped_conductivity_over_relaxation_time_by_axis_1e18_per_ohm_m_s": {"a": {"300 K": 21, "600 K": 25, "900 K": 31}, "c": {"300 K": 14, "600 K": 15, "900 K": 18}}, "undoped_carriers_of_each_sign_per_cm3": {"300 K": 1.7e+20, "600 K": 2.3e+20, "900 K": 3.4e+20}, "fermi_level_below_the_valence_band_top_eV": {"300 K": [0.07, 0.07, 0.09, 0.22], "600 K": [0.06, 0.06, 0.08, 0.21], "900 K": [0.05, 0.05, 0.06, 0.18]}, "conductivity_mass_in_electron_masses": {"300 K": [0.6, 0.61, 0.63, 0.82], "600 K": [0.71, 0.71, 0.72, 0.89], "900 K": [0.85, 0.85, 0.86, 1.0]}, "seebeck_mass_in_electron_masses": {"300 K": [1.2, 1.2, 1.2, 1.8], "600 K": [1.4, 1.4, 1.5, 1.8], "900 K": [1.6, 1.6, 1.6, 1.8]}, "highest_power_factor_over_relaxation_time_1e10_W_per_m_K2_s": {"300 K": 7.6, "600 K": 20, "900 K": 24}, "doping_at_that_power_factor_per_cm3": {"300 K": 1e+21, "600 K": 1e+21, "900 K": 1e+21}, "seebeck_coefficient_at_that_power_factor_microvolt_per_K": {"300 K": 46, "600 K": 74, "900 K": 80}, "overlap_of_these_bands_eV": 0.24}, "structure": {"cell": {"a": 5.709, "c": 12.429}, "sites": [["Ag", "4d", 0, 0.5, 0.25], ["Cu", "2a", 0, 0, 0], ["Sb", "2b", 0, 0, 0.5], ["Se", "8i", 0.2373, 0.2373, 0.1165]], "relaxed_in": "r²SCAN+rVV10", "starting_structure": "a calculated one from the Alexandria database"}, "ground_state": {"method": "r²SCAN+rVV10", "program": "dft", "energy_above_hull_meV_per_atom": 58, "magnetic_order": "none"}, "notes_on_the_results": {"notes": ["The undoped crystal's own electrons and holes change the coefficient by 10 μV/K or more up to 10²⁰ per cm³ at 300 K, up to 10²¹ at 600 K and up to 10²¹ at 900 K, and the second set's often at heavier doping and lower temperature too. Those values hang on the overlap, and on giving electrons and holes the same relaxation time. r²SCAN can close a real gap.", "The bands have an overlap of 0.24 eV, against an overlap of 0.28 eV without spin–orbit coupling. A narrow gap or an overlap can change much with the method, and these results with it.", "Within 0.3 eV of their top, the valence bands have maxima at a point near k = (0.06, 0.06, 0) (one valley, in one spin–orbit branch), at a point near k = (0.07, 0.07, 0) (4 valleys, in one spin–orbit branch, 0.01 eV lower) and at a point near k = (0, 0, 0.19) (2 valleys, 0.15 eV lower). Here k is in the reciprocal axes of the conventional cell. Valleys with a barrier of under 15 meV between them count as one. Where the coupling parts the spins, a valley that is named for a point may lie beside it.", "If the real crystal has a gap, even HSE06 may leave it too narrow or closed, since the structure was relaxed without one, which can move the bonds that set it.", "The undoped values hang on the overlap, and the coefficient above all on the assumption that electrons and holes have the same relaxation time. At 300, 600 and 900 K the two sets disagree even in its sign, so the bands alone don't settle it.", "The highest power factor is sought among the dopings of 10¹⁷ to 10²¹ per cm³ that give the coefficient the carriers' own sign, and leave the Fermi level within 0.5 eV of the overlap. At 300, 600 and 900 K it is still rising at one of those limits. At 300, 600 and 900 K its coefficient is under 100 μV/K in size, so the carriers' own conduction of heat would leave a poor thermoelectric."]}, "run_times": {"this_property": ["r²SCAN single point, 2 runs (8 atoms): 12 s (75 k-points) and 35 s (432 k-points) on 4 vCPUs (AMD EPYC).", "r²SCAN single point with band energies, 2 runs (8 atoms, 245 k-points): 16 s (bands at 7 k-points) and 31 s (bands at 105 k-points) on 4 vCPUs (AMD EPYC).", "r²SCAN single point with band energies (8 atoms, 245 k-points, bands at 336 k-points): 26 s on 16 vCPUs (AMD EPYC).", "r²SCAN+SOC single point with band energies, 4 runs (8 atoms, 256 k-points): from 30 s (bands at 27 k-points) to 1.8 min (bands at 253 k-points) on 16 vCPUs (AMD EPYC), summing to 4.3 min.", "BoltzTraP2, band interpolation and Boltzmann transport (8 atoms, 12 bands, 480 irreducible k-points): 13 s on 4 vCPUs (Intel Xeon).", "BoltzTraP2, band interpolation and search for valleys (8 atoms, 12 bands, 480 irreducible k-points): 16 s on 4 vCPUs (Intel Xeon).", "Together these used 84 vCPU-minutes."]}}